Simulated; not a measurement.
{"film": "amorphous In–Sn–Zn oxide (In:Sn:Zn = 4:1:1)", "defect": "a proton", "series": "Protons in whole cells of amorphous oxides, from film to film", "method": "Plane-wave PAW DFT in our DFT code, at the one k-point (¼, ¼, ¼) and at the film's own fixed lattice. r²SCAN found the structures, with the middle of a smooth cutoff at 330 eV in the searches and then at 540 eV. HSE06, DD-PBE0 and HISS are single points at those structures, at 510 eV. DD-PBE0 has 1/ε∞ = 0.248 of exact exchange, by the film's calculated ε∞, and HISS is a double range-separated hybrid. An even number of electrons was relaxed without spin, and then tested for a lower magnetic state in r²SCAN, but not in the hybrids. \"HSE06, relaxed\" has each structure converged again in HSE06. The search alone was at the k-point (½, ½, ½). A site is named by the metals about its O in the perfect film. The proton was relaxed from three starts on every O, and from more on the lower ones, with no anneal of the film. The hydride was relaxed in holes throughout the cell, and again about the lowest. A minimum or a hop wasn't kept if its atoms that move over 0.5 Å are 20 or more, and form a chain across the cell, and so join their own images. A glass can relax for good when it's disturbed. So at low or limiting minima the defect was undone and the film relaxed, and any gain of over 0.05 eV was added back there, and at each minimum that is nearer to that film than to the first. That test can miss a gain, so a low site may still owe some of its depth to one. It can also find a gain that a form hadn't taken, which puts that form too high. H⁻ was also searched at a few single sites of the same cell, at (¼, ¼, ¼) and with its hops. The lowest of those forms count too where, after tests for a chain and for a gain, they lie clearly under the others in r²SCAN or in a hybrid's single point. At −1, H was also searched throughout the cell as a hydroxyl beside two electrons that metals trap, mostly by drawing two metals together as the O between them made way, or by making room for a lone pair on any Sn, Sb or Ge. That search was at (¼, ¼, ¼), and passed over any form whose undoing left the glass itself lower. Each such form has its own correction for images. It had no hops, so how fast it arises is unknown. Hops between those minima were then tried in rounds, the likeliest to carry the flow first, by nudged elastic bands or from guessed saddles, and each saddle was converged and relaxed down both sides. It gets the lesser of their gains, and lies no lower than either. A converged elastic band also joins its own ends, at its top, and a low one that failed to was run longer, with twice the images. A band can step over a narrow saddle or a gain, or pass through a minimum or a hop that spans the cell, and so may join its ends too low. The search paired only minima whose O lie within 3.5 Å in the perfect film, and tried at most two hops between two O. But the film can shift two O together, so a last stage also allowed pairs whose O lie further apart, and any hop that was guessed to be low. It tried those that were likely to lower the way across, in up to six rounds. The long-range barrier is the top of the lowest way that was found from a site to its own periodic image, over the cell's lowest site, without the zero-point energy. The diffusivity D is that of one defect in equilibrium on the whole periodic network, as the mean of three axes. The search aims at the lowest way in any direction, so D is often that of one channel, which repeats from cell to cell. Rates are from harmonic transition-state theory with quantum modes and no thermal expansion, times Skodje and Truhlar's tunnelling factor for a parabolic barrier. A prefactor is one saddle's rate divided by exp(−barrier/kT), so it includes the zero-point energy, which the barrier leaves out. Every method's rate has r²SCAN's prefactor, in which any other mode within 15 cm⁻¹ of zero counts as 15. The modes are the whole cell's, at the search's settings. A site's share of the time includes its vibrations' free energy, and a rate from the lowest site counts only for that site's share. Only the sites and saddles that matter most were converged at 540 eV, and have their own hybrids and modes. The rest keep the search's energies, moved as those moved on average, though a hybrid can reorder them by a few tenths of an eV. A step's free energy is never taken as lower than that of either end. Where unconverged minima more than halved D in that way, the weightiest were converged too. A missed hop would make D too low, and a missed deeper site too high. A real film also has rarer and deeper sites than one cell, and other defects that trap, so fewer defects should move more slowly there. A formation energy has the Fermi level at the same method's conduction edge, with the atoms at rest, counts O from ½O₂ and H from ½H₂, and has Kumagai and Oba's correction for a charge's images, as the mean over the cell's converged structures at that charge. The level is the Fermi level at which the lowest forms that were found at the two charges tie, wherever they lie in the cell. It's counted from that edge, so one in the gap is negative. D at the edge is for the Fermi level at the conduction edge, if the proton freely becomes the cell's lowest hydride or, where that was searched, its lowest hydroxyl beside two trapped electrons, which are assumed not to move. It counts H's own three modes in each. A hydride can in fact hop, which may raise it by several decades where the (+1/−1) level is in the gap, while a lower form at −1 would lower it. A metal counts as bonded to O and to H within 2.65 and 2.45 Å for In, 2.6 and 2.35 Å for Sn and 2.5 and 2.25 Å for Zn. A bond to O is broken or made if it passes that by 0.15 Å on both sides.", "film's_making": "The film is modelled by 6 cubic and periodic cells of 150 atoms, with no surface and no hydrogen of their own. They're fully oxidised (In at +3, Sn at +4, Zn at +2), so no cation dopes them, and they have no carriers. A learned potential cooled each from a melt, at 30 K/ps from 1,900 to 700 K, at no pressure. Its cations began mixed at random, and cells so small can't show whether they would separate. r²SCAN relaxed the cells to zero pressure, though a cube keeps a shear stress, mostly of 1 to 2 GPa, and aged them: it put a vacancy (neutral, and +2) or a proton at each O, or a hydride beside each metal atom, relaxed, undid that and relaxed again, and kept forms that were over 0.04 eV lower with no O–O or metal–metal bond. A wider search can still find lower ones. A sputtered or ALD film isn't made so, and its structure may differ.", "known_errors": "The following tests are of the same methods in amorphous In–Ga–Zn oxides, and not in this film. In six cells of different compositions, r²SCAN's search went on with more starts at every O and about 70% more hops, but within its limits on which minima it pairs. That moved the barrier by at most 0.04 eV (3%), and D at 300 °C by at most 0.4 of a decade. An anneal by a learned potential, of 32 ps at up to 900 K, then led to a deeper site in two, by 0.12 and 0.18 eV (9 and 15% of the barrier, and about a decade in D), or in all six, by up to 0.5, if changes that span the cell count. In 14 cells the lowest site and the two weightiest saddles were converged again in a cell eight times as large, in r²SCAN at the lower cutoff and with no new search. The heights of 27 saddles moved by 0.12 eV (root mean square; 9% of the mean barrier), and by up to 0.3, while 1 didn't converge. None of those cells was of lowered density. Some of a site's depth in a hybrid may be a gain of the film's that r²SCAN lacks. The remaining tests were of single hops in such films. At the full cutoff and with opposite finite differences, 12 hops' r²SCAN prefactors moved by 0.08 of a decade (root mean square; 20%), but the harmonic approximation itself wasn't tested. At the same structures, 31 r²SCAN barriers differed in VASP by 0.05 eV (root mean square; 6%). Against the RPA at the same structures, 36 barriers of defects with H were on average 12% lower in r²SCAN, and 7 to 8% in HSE06 and DD-PBE0, while HISS's scattered by 12%. For 24 of bare vacancies, the root mean square difference was 5% in HSE06 and DD-PBE0, 10% in r²SCAN and 14% in HISS.", "lab_check": "Nothing that this method gives for defects in this film has been checked against measurements. Against six measured amorphous oxides with Sn or Mg, HSE06's gaps were on average 31% too narrow, and HISS's and DD-PBE0's 12 and 15% off (root mean squares). What follows is of the same method in oxides of In, Ga and Zn alone. For H⁺ in crystalline In₂O₃, HSE06's diffusivity at 450 °C was 6 times the measured one, within our bar of 30 times, but its activation energy was 44% (0.21 eV) too high, which misses our bar of 25%. In amorphous InGaZnO₄, HSE06's diffusivity (a geometric mean of eight cells) was off from four measured ones by a factor of 12 (from the logarithms' root mean square), within the bar of 30, being about 12 times too low at 100 °C and 19 times too high at 400. Its activation energy was 54% (0.44 eV) over the slope through those four, which misses the bar of 25%, and the other methods' were 46 to 68% over. The search was widened after the first comparison, in which HSE06 had a factor of 14 and 61%. The four are from one study, by way of a later paper's figure, of films rich in H whose ratio we took to be 1:1:1, and don't lie on one line: deuterium's slope up to 200 °C is 0.89 eV, and H's from 300 °C is 1.29. In crystalline ZnO, where we set no bar as measured slopes disagree, HSE06's diffusivity at 300 °C was about 85 times two measured ones, which traps may lower. Models of films' anneals and transistors' drift that were built on like calculations have missed their tests against measurements.", "cell": {"name": "cell 2", "atoms": "In40 Sn10 Zn10 O90", "side_Å": 12.47, "film's_density_g/cm³": 6.72, "defects_per_cm³": "5e+20"}, "search": "408 relaxations and 377 tried hops (17 of them in the last stage) gave 359 minima and 314 saddles that were kept. Of those, 7 sites and 15 tops were converged at 540 eV and kept, which in r²SCAN at 300 °C have 89% of the defect's time and 82% of the resistance. The main ones are given.", "lowest_sites": [{"site": "O 131 (In3Zn)", "hydrogen": [{"nearest_O_Å": 0.99, "next_O_Å": 1.73, "between_those_O_Å": 2.63, "nearest_O's_metals": "Zn at 2.11 Å (5 O), In at 2.19 Å (5 O), In at 2.25 Å (7 O)", "Bader_charge_e": 0.61}], "film's_change": {"furthest_move": "O by 0.81 Å", "move_over_0.5_Å": "2 O and 1 Sn", "bonds_broken": "1 In–O and 1 Sn–O", "bonds_made": "2 Sn–O and 1 Zn–O"}, "over_the_lowest_eV": {"r²SCAN": 0.0, "HSE06": 0.0, "DD-PBE0": 0.0, "HISS": 0.01, "HSE06, relaxed": 0.0}, "share_of_the_defect's_time_in_r²SCAN": {"100 °C": "87%", "400 °C": "39%"}}, {"site": "O 120 (In2Zn)", "hydrogen": [{"nearest_O_Å": 0.987, "next_O_Å": 1.69, "between_those_O_Å": 2.67, "nearest_O's_metals": "Zn at 1.90 Å (4 O), In at 2.13 Å (6 O)", "Bader_charge_e": 0.59}], "film's_change": {"furthest_move": "O by 1.55 Å", "move_over_0.5_Å": "6 O, 3 Zn and 1 In", "bonds_broken": "4 In–O and 4 Zn–O", "bonds_made": "5 In–O, 1 Sn–O and 1 Zn–O"}, "over_the_lowest_eV": {"r²SCAN": 0.09, "HSE06": 0.11, "DD-PBE0": 0.11, "HISS": 0.0, "HSE06, relaxed": 0.11}, "share_of_the_defect's_time_in_r²SCAN": {"100 °C": "7%", "400 °C": "14%"}}], "lowest_way_across_in_r²SCAN": {"steps": 27, "sites": "O 91 (In2Sn), O 82 (In2Sn), O 120 (In2Zn), O 129 (InSnZn), O 78 (In2Sn), O 76 (In2Zn2), O 131 (In3Zn), O 96 (In4), O 97 (In2Zn), O 113 (In2Zn2), O 117 (In2Zn2), O 118 (Sn2Zn), O 143 (In3Zn), O 91 (In2Sn)"}, "limiting_steps": [{"step": "the film rearranges about the defect", "top": "a saddle", "sites": ["In2Zn2"], "H_moves_Å": 0.28, "film's_change": {"furthest_move": "Zn by 2.17 Å", "move_over_0.5_Å": "1 Zn, 4 O and 1 In", "bonds_broken": "2 In–O and 2 Zn–O", "bonds_made": "3 In–O and 3 Zn–O"}, "hydrogen": [{"nearest_O_Å": 1.027, "next_O_Å": 1.49, "between_those_O_Å": 2.49, "nearest_O's_metals": "Zn at 1.85 Å (3 O), Zn at 2.19 Å (4 O), In at 2.23 Å (5 O)", "Bader_charge_e": 0.63}], "atoms_within_3.5_Å_of_the_moving_H_xyz": "H 0.00 0.00 0.00; O -0.46 0.90 -0.16; O 0.94 -1.05 0.46; Zn 1.60 1.41 -0.71; Zn -1.57 0.94 -1.64; O -0.94 -0.47 2.24; In -0.79 -2.25 0.72; In 1.28 -0.07 2.32; In -1.65 1.38 1.66; O -1.74 -2.05 -1.23; O 2.35 1.45 1.11; Zn 1.95 -2.51 -0.17; O 2.65 0.41 -1.97; O 0.78 -1.45 -2.99; O 0.87 3.10 -1.25", "imaginary_wavenumber_cm⁻¹": 62, "over_the_lowest_site_eV": {"r²SCAN": 1.09, "HSE06": 1.18, "DD-PBE0": 1.18, "HISS": 1.17, "HSE06, relaxed": 1.19}, "prefactor_from_r²SCAN's_lowest_site_THz": {"100 °C": 40.0, "200 °C": 39.0, "300 °C": 38.0, "400 °C": 37.0}, "share_of_the_network's_resistance_in_r²SCAN": {"100 °C": "69%", "400 °C": "38%"}, "sets_the_barrier_in": ["HSE06", "HSE06, relaxed"]}, {"step": "the proton moves to another O", "top": "a saddle", "sites": ["In3Zn", "In4"], "H_moves_Å": 2.65, "film's_change": {"furthest_move": "O by 0.47 Å", "bonds_broken": "1 In–O"}, "hydrogen": [{"nearest_O_Å": 1.171, "next_O_Å": 1.25, "between_those_O_Å": 2.38, "nearest_O's_metals": "Zn at 2.09 Å (5 O), In at 2.17 Å (6 O), In at 2.31 Å (5 O)", "Bader_charge_e": 0.59}], "atoms_within_3.5_Å_of_the_moving_H_xyz": "H 0.00 0.00 0.00; O 0.08 1.13 -0.29; O -0.49 -1.05 0.44; In -1.15 0.66 1.61; In 0.33 0.15 -2.20; O -1.99 -0.11 -1.99; In -2.59 -1.26 -0.38; In 0.62 -2.84 0.19; O 0.58 -2.14 -1.96; O -2.94 0.79 0.65; O 0.11 1.92 2.60; Zn -0.03 3.12 -0.94; O 2.56 0.21 -2.10; O 3.02 -0.01 1.47", "imaginary_wavenumber_cm⁻¹": 741, "over_the_lowest_site_eV": {"r²SCAN": 1.1, "HSE06": 1.08, "DD-PBE0": 1.09, "HISS": 1.11, "HSE06, relaxed": 1.07}, "prefactor_from_r²SCAN's_lowest_site_THz": {"100 °C": 230.0, "200 °C": 110.0, "300 °C": 67.0, "400 °C": 49.0}, "share_of_the_network's_resistance_in_r²SCAN": {"100 °C": "13%", "400 °C": "29%"}}, {"step": "the proton turns on its O", "top": "a saddle", "sites": ["In2Zn2"], "H_moves_Å": 1.57, "film's_change": {"furthest_move": "In by 0.84 Å", "move_over_0.5_Å": "1 In, 1 O and 1 Zn", "bonds_broken": "1 In–O and 1 Zn–O", "bonds_made": "1 In–O and 2 Zn–O"}, "hydrogen": [{"nearest_O_Å": 0.966, "next_O_Å": 1.97, "between_those_O_Å": 2.74, "nearest_O's_metals": "Zn at 1.89 Å (5 O), In at 2.15 Å (5 O), In at 2.56 Å (6 O)", "Bader_charge_e": 0.57}], "atoms_within_3.5_Å_of_the_moving_H_xyz": "H 0.00 0.00 0.00; O -0.93 0.18 0.20; O 1.35 -1.28 0.66; Zn 2.03 0.51 -0.32; Zn -2.11 -0.26 -1.22; In -0.55 -2.26 0.88; O 1.06 2.13 -0.91; In -1.35 0.93 2.16; O -0.55 -0.94 2.67; O -1.59 -2.46 -1.03; In 1.64 -0.49 2.67; O 2.67 0.97 1.46; In -0.85 3.05 -0.67; O -2.23 1.83 -1.79; O 3.03 -0.29 -1.70; O -1.40 2.88 1.39", "imaginary_wavenumber_cm⁻¹": 168, "over_the_lowest_site_eV": {"r²SCAN": 1.06, "HSE06": 1.1, "DD-PBE0": 1.1, "HISS": 1.05, "HSE06, relaxed": 1.1}, "prefactor_from_r²SCAN's_lowest_site_THz": {"100 °C": 58.0, "200 °C": 65.0, "300 °C": 70.0, "400 °C": 73.0}, "share_of_the_network's_resistance_in_r²SCAN": {"100 °C": "6%", "400 °C": "5%"}}, {"step": "the proton moves to another O", "top": "a saddle", "sites": ["In3Zn", "In2Sn"], "H_moves_Å": 1.79, "film's_change": {"furthest_move": "O by 0.68 Å", "move_over_0.5_Å": "2 O and 1 Zn", "bonds_broken": "2 In–O and 1 Zn–O", "bonds_made": "1 In–O and 1 Zn–O"}, "hydrogen": [{"nearest_O_Å": 1.215, "next_O_Å": 1.24, "between_those_O_Å": 2.37, "nearest_O's_metals": "Sn at 2.01 Å (6 O), In at 2.20 Å (5 O), In at 2.55 Å (6 O)", "Bader_charge_e": 0.6}], "atoms_within_3.5_Å_of_the_moving_H_xyz": "H 0.00 0.00 0.00; O -0.65 0.99 0.27; O 0.43 -0.79 -0.85; In -0.41 0.86 -1.91; O 2.32 -0.16 1.08; Zn -1.36 -2.20 -0.33; Zn 1.26 -1.88 1.34; O -0.59 -2.27 1.44; Sn -0.61 1.83 2.10; In 2.65 -0.60 -1.01; O -2.43 0.31 -1.82; O -0.40 -0.02 3.21; In -3.18 0.91 0.02; O -3.05 -1.35 0.58; O 2.13 2.65 -0.40; In -2.10 -1.15 2.47; O -2.58 1.13 2.07", "imaginary_wavenumber_cm⁻¹": 1089, "over_the_lowest_site_eV": {"r²SCAN": 1.14, "HSE06": 1.18, "DD-PBE0": 1.18, "HISS": 1.23, "HSE06, relaxed": 1.18}, "prefactor_from_r²SCAN's_lowest_site_THz": {"100 °C": 6200.0, "200 °C": 2300.0, "300 °C": 1300.0, "400 °C": 920.0}, "share_of_the_network's_resistance_in_r²SCAN": {"100 °C": "0%", "400 °C": "0%"}, "sets_the_barrier_in": ["r²SCAN", "DD-PBE0", "HISS"]}], "long-range_barrier_eV": {"r²SCAN": 1.14, "HSE06": 1.18, "DD-PBE0": 1.18, "HISS": 1.23, "HSE06, relaxed": 1.19}, "its_range_across_methods": {"eV": 0.09, "percent_of_their_mean": 8}, "that_barrier_plus_the_lowest_site's_formation_energy_eV": {"r²SCAN": -0.52, "HSE06": -0.41, "DD-PBE0": -0.12, "HISS": -0.04, "HSE06, relaxed": -0.37}, "level_(+1/−1)_between_the_lowest_forms,_with_H⁻_alone_at_−1,_from_the_conduction_edge_eV": {"r²SCAN": 1.38, "HSE06": 1.29, "DD-PBE0": 0.99, "HISS": 0.89, "HSE06, relaxed": 1.25}, "that_level_with_the_lower_of_H⁻_and_a_hydroxyl_beside_two_trapped_electrons_eV": {"r²SCAN": 1.2, "HSE06": 1.09, "DD-PBE0": 0.8, "HISS": 0.71, "HSE06, relaxed": 1.04}, "methods_agree_on_that_one's_sign": true, "note_on_it": "In r²SCAN it rests on a shallow trap, whose electrons the band may take in a larger cell.", "diffusivity": {"100 °C": {"log10_of_D_in_cm²/s": {"r²SCAN": -15.7, "HSE06": -16.7, "DD-PBE0": -16.6, "HISS": -16.8, "HSE06, relaxed": -16.7}, "range_in_decades": 1.2, "log10_of_D_at_the_edge": "the same", "proton's_over_deuteron's_in_r²SCAN": 1.6}, "200 °C": {"log10_of_D_in_cm²/s": {"r²SCAN": -12.7, "HSE06": -13.4, "DD-PBE0": -13.4, "HISS": -13.6, "HSE06, relaxed": -13.4}, "range_in_decades": 0.9, "log10_of_D_at_the_edge": "the same", "proton's_over_deuteron's_in_r²SCAN": 1.6}, "300 °C": {"log10_of_D_in_cm²/s": {"r²SCAN": -10.9, "HSE06": -11.3, "DD-PBE0": -11.3, "HISS": -11.6, "HSE06, relaxed": -11.3}, "range_in_decades": 0.7, "log10_of_D_at_the_edge": "the same", "proton's_over_deuteron's_in_r²SCAN": 1.6}, "400 °C": {"log10_of_D_in_cm²/s": {"r²SCAN": -9.6, "HSE06": -9.9, "DD-PBE0": -9.9, "HISS": -10.2, "HSE06, relaxed": -9.9}, "range_in_decades": 0.6, "log10_of_D_at_the_edge": "the same", "proton's_over_deuteron's_in_r²SCAN": 1.5}}, "Arrhenius_fit_of_D": {"activation_energy_eV": {"r²SCAN": 1.0, "HSE06": 1.13, "DD-PBE0": 1.13, "HISS": 1.1, "HSE06, relaxed": 1.14}, "log10_of_D0_in_cm²/s": {"r²SCAN": -2.1, "HSE06": -1.3, "DD-PBE0": -1.4, "HISS": -1.9, "HSE06, relaxed": -1.4}}, "notes": ["The defect was undone at 61 minima of charge +1, and the film gained under 0.05 eV at each.", "The last stage ended with some hops still worth trying."], "run_times": ["rough r²SCAN relaxations of a search, in our DFT code, 67 runs (150 atoms): 27 to 368 s each on 4 vCPUs (AMD EPYC, AMD EPYC 9755, Intel Xeon).", "rough r²SCAN searches for saddles, from guesses or nudged elastic bands, with their descents, in our DFT code, 375 runs (151 atoms): 76 to 7,415 s each on 4 vCPUs (AMD EPYC, AMD EPYC 9755, Intel Xeon).", "rough r²SCAN nudged elastic bands with twice the images, and their saddles and descents, in our DFT code, 2 runs (151 atoms): 1,563 to 1,847 s each on 8 vCPUs (Intel Xeon).", "r²SCAN relaxation and single point, in our DFT code, 7 runs (151 atoms): 173 to 477 s each on 8 vCPUs (AMD EPYC, Intel Xeon).", "single points in HSE06, DD-PBE0, HISS, with the search for lower states, in our DFT code, 22 runs (151 atoms): 36 to 63 s each on one H100.", "HSE06 relaxation and single point, in our DFT code, 7 runs (151 atoms): 21 to 36 s each on one H100.", "the whole cell's rough r²SCAN force constants, by finite differences, in our DFT code, 22 runs (151 atoms): 106 to 150 s each on one H100.", "r²SCAN saddle search and single point, in our DFT code, 15 runs (151 atoms): 199 to 571 s each on 8 vCPUs (AMD EPYC, Intel Xeon).", "HSE06 saddle search and single point, in our DFT code, 15 runs (151 atoms): 25 to 45 s each on one H100.", "the molecule H₂ in each method, in our DFT code (2 atoms): 56 s on one H200."]}